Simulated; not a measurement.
{"formula": "ScZr5Cu6", "space_group": "Immm", "property": "magnetic ground state among collinear orders", "method": {"name": "r²SCAN", "program": "dft", "known_error": "On metals with no moment on V to Ni or in an f shell in our tests, it told rightly whether a magnet has a net moment or is an antiferromagnet in 4 of 7, gave moments to 7 of 18 that have no magnetic order, and made weak magnets' moments several times too large. Its competing phases and elements may have used any of our builds. Put on one zero, their energies agreed within 0.13 meV per atom in nine of ten, but about one magnetic run in fifty ended in another state."}, "notes": ["The moments are spins alone, and a site's is that within a sphere whose radius is about 0.4 of its atom's shortest bond.", "A label such as Zr1 counts that element's sites, in the structure's order.", "The polarisation is averaged over about 0.1 eV.", "r²SCAN can give a metal moments that are too large, or that the real one lacks, and can choose the wrong order."], "caution": "Some of these results are doubtful; see the notes after them.", "values": {"magnetic_order": "ferromagnetic", "kind_of_order_is_decided_in_this_method": true, "net_moment_μB_per_formula_unit": 3.76, "magnetisation_T": 0.21, "site_moments_μB": {"Sc": 0.06, "Zr1": 0.64, "Zr2": 0.49, "Zr3": 0.19, "Cu1": 0.05, "Cu2": 0.07}, "spin_polarisation_at_fermi_level_percent": 14, "list_of_orders": [{"order": "parallel spins", "energy_meV_per_magnetic_atom": 0}, {"order": "spins opposed in none of the Zr1–Zr2 pairs at 3.10 Å, none of the Zr1–Zr1 pairs at 4.63 Å, half of the Zr2–Zr2 pairs at 4.82 Å and half of the Zr1–Zr2 pairs at 5.75 Å", "energy_meV_per_magnetic_atom": 14.4}, {"order": "spins opposed in none of the Zr1–Zr2 pairs at 3.10 Å, none of the Zr1–Zr1 pairs at 4.63 Å, all of the Zr2–Zr2 pairs at 4.82 Å and all of the Zr1–Zr2 pairs at 5.75 Å", "energy_meV_per_magnetic_atom": 21}]}, "structure": {"cell": {"a": 4.638, "b": 6.583, "c": 13.557}, "sites": [["Sc", "2a", 0, 0, 0], ["Zr", "2d", 0.5, 0, 0.5], ["Zr", "4i", 0, 0, 0.3479], ["Zr", "4j", 0.5, 0, 0.1768], ["Cu", "4h", 0, 0.2932, 0.5], ["Cu", "8l", 0, 0.2229, 0.17]], "relaxed_in": "r²SCAN", "starting_structure": "a calculated one from the Alexandria database"}, "ground_state": {"method": "r²SCAN", "program": "dft", "energy_above_hull_meV_per_atom": 39}, "notes_on_the_results": {"notes": ["By their coarse meshes of k-points, the list's energies can be several meV off.", "This is the lowest state found from 12 collinear starts. The list's distances and energies, per magnetic atom, are from rougher runs with fewer k-points, on the structure relaxed from parallel spins. With the two compared states relaxed and with the full k-points, the best other state lies 11.2 meV per magnetic atom higher. The list leaves out further states, from +51 up. The atoms that count as magnetic here are 3/5 of the Zr."]}}